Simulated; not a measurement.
{"formula": "Cs2Co2Mo3O12", "space_group": "P2_12_12_1", "property": "band gap", "method": {"name": "HSE06, without phonons or spin–orbit coupling", "program": "dft", "known_error": "In our tests on 44 magnetic insulators of 3d metals, HSE06 missed the measured gap, mostly an edge of absorption, by 0.7 eV on average, and was usually too wide."}, "notes": ["Excitations within a partly filled d shell can absorb light far below this gap.", "Coordinates of k are in the reciprocal axes of the conventional cell.", "The remaining notes are on the crystal's structure and ground state.", "r²SCAN+U can choose the wrong magnetic order, or give one to a crystal that really has none.", "With a U, an order of the d orbitals can distort a crystal far more than it really does."], "caution": "The crystal's structure or ground state is in some doubt; see the notes after the results.", "structure": {"cell": {"a": 10.858, "b": 10.866, "c": 10.883}, "sites": [["Cs", "4a", 0.0448, 0.0427, 0.0404], ["Cs", "4a", 0.1805, 0.3209, 0.6787], ["Co", "4a", 0.1134, 0.8886, 0.3853], ["Co", "4a", 0.1629, 0.6616, 0.8374], ["Mo", "4a", 0.0269, 0.1988, 0.3773], ["Mo", "4a", 0.1219, 0.9717, 0.6967], ["Mo", "4a", 0.1978, 0.3761, 0.026], ["O", "4a", 0.0155, 0.0439, 0.3279], ["O", "4a", 0.0198, 0.548, 0.7765], ["O", "4a", 0.041, 0.3314, 0.0169], ["O", "4a", 0.0488, 0.7911, 0.2333], ["O", "4a", 0.0509, 0.723, 0.9815], ["O", "4a", 0.1051, 0.8176, 0.7435], ["O", "4a", 0.1689, 0.9846, 0.5412], ["O", "4a", 0.181, 0.2456, 0.3961], ["O", "4a", 0.2149, 0.7387, 0.4504], ["O", "4a", 0.2247, 0.5164, 0.9477], ["O", "4a", 0.2344, 0.0477, 0.7867], ["O", "4a", 0.2471, 0.3945, 0.1789]], "relaxed_in": "r²SCAN+U (U = 2.3 eV on Co and 2.7 eV on Mo)", "starting_structure": "a calculated one from the Materials Project"}, "values": {"band_gap_eV": 3.98, "gap_type": "direct", "valence_top_at": "Γ", "conduction_bottom_at": "Γ", "least_direct_gap_eV": 3.98, "sizes_of_the_largest_moments_within_atomic_spheres_μB": {"Co": 2.64}}, "ground_state": {"method": "r²SCAN+U", "program": "dft", "energy_above_hull_meV_per_atom": 0, "band_gap_eV": 3.24, "magnetic_order": "antiferromagnetic", "kind_of_order_is_decided_in_this_method": false}, "notes_on_the_results": {"notes": ["The valence bands are as high at the zone-boundary point k = (0.5, 0, 0.5), to within 0.01 eV.", "The remaining notes are on the crystal's structure and ground state.", "The crystal's relaxation began in space group P2_13 with 76 atoms in the primitive cell, and didn't keep that symmetry.", "The magnetic order is undecided, since the lowest states are too close to rank with confidence."]}, "run_times": {"this_property": ["HSE06 single point with band energies (76 atoms, 4 k-points, bands at 3 k-points, spin-polarised): 5.3 min on 32 vCPUs (Intel Xeon)."]}}